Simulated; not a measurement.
{"formula": "Ni6PtSb", "space_group": "P-6m2", "property": "optical response and colour of a metal", "method": {"name": "r²SCAN", "program": "dft", "known_error": "In our tests on 21 metals, its reflectance near 633 nm missed the measured one by 4 percentage points in the median, but by 19 to 28 in copper, TiN and AuAl₂, and in an earlier test by 38 in VN."}, "notes": ["The spectrum is that of independent particles, without local fields or spin–orbit coupling. The free electrons' damping isn't calculated, but taken as 0.1 eV. The transitions between bands are smeared by 0.1 eV, and their lifetimes, which would smooth peaks and dips, are left out.", "A reflectance is a flat surface's at normal incidence, and the colour is that of its mirror reflection in daylight. They and ε are means over polarisations. The film is free-standing and has that mean ε, and the sunlight is AM1.5G. The sphere is far smaller than the wavelength, and a value for a range is a mean over photon energy.", "These are the figures of the magnetic order that is given, and can change much with that order. The plasma energy and colour can be far off if the moments are false.", "The lowest plasmon is taken as the first energy at which ε₁ rises through zero with an ε₂ under 2, or under 5 if that zero is sharp. The strongest peak of energy loss can lie far higher. Over 8 eV ε₁ often grazes zero, so the plasmon can be many eV wide, and another zero could have counted. Its energy hasn't been tested against measurement.", "The remaining notes are on the crystal's structure and ground state.", "r²SCAN can give a metal moments that are too large, or that the real one lacks, and can choose the wrong order."], "structure": {"cell": {"a": 5.161, "c": 4.232}, "sites": [["Ni", "3j", 0.5075, 0.4925, 0], ["Ni", "3k", 0.8308, 0.1692, 0.5], ["Pt", "1a", 0, 0, 0], ["Sb", "1d", "1/3", "2/3", 0.5]], "relaxed_in": "r²SCAN", "starting_structure": "a calculated one from the Alexandria database"}, "values": {"unscreened_plasma_energy_of_free_electrons_eV": 3.71, "least_unscreened_plasma_energy_over_polarisations_eV": 3.45, "polarisation_of_plasmon_and_onset": "along c", "lowest_plasmon_eV": 14.96, "interband_onset_eV": null, "reflectance_percent": {"450 nm": 55, "550 nm": 63, "633 nm": 65, "650 nm": 65}, "permittivity_at_633_nm": {"ε1": -9.8, "ε2": 22}, "interband_ε2": {"0.5 eV": 106, "0.75 eV": 70, "1 eV": 49, "1.25 eV": 38, "1.5 eV": 31, "2 eV": 22, "3 eV": 11, "5 eV": 6.5}, "plasmonic_quality_−ε1/ε2_at_633_nm": 0.44, "colour_CIELAB": {"L*": 84, "a*": 0, "b*": 7, "C*": 7}, "sunlight_absorbed_by_an_opaque_piece_percent": 33, "daylight_through_a_10_nm_film_percent": 23, "width_of_hyperbolic_range_eV": 0.0, "absorption_of_a_small_sphere_in_water_um2_per_um3": {"400 to 700 nm": 18, "700 to 1350 nm": 3.8}, "mean_interband_ε2_from_800_to_2500_nm": 54}, "ground_state": {"method": "r²SCAN", "program": "dft", "energy_above_hull_meV_per_atom": 63, "magnetic_order": "ferromagnetic"}, "notes_on_the_results": {"notes": ["The free electrons' plasma energy is 3.71 eV (3.4 across c and 4.2 along c). The plasmon is given for light polarised along c, where the crystal conducts best. That polarisation's ε₁ first rises through zero at 4.78 eV, but with an ε₂ of 6.3 that is too damped to count as a plasmon. The lowest zero that is sharp, or has little loss, is the plasmon at 14.96 eV.", "For light polarised along c, the ε₂ of the transitions between bands is already over 1 at 0.3 eV, the lowest energy that is looked at, so no onset is given. A clear window, in which it stays under 1 just above the plasmon, is looked for only where the plasmon lies under 5 eV.", "The absorption of a small sphere of it in water has no strong, clear peak between 0.5 and 5 eV, but rises to 67 μm² per μm³ by 5 eV. The sphere's plasmon needs ε₁ near −3.5 and a small ε₂.", "From 4.78 eV to 5.02 eV, ε₁ is negative for one polarisation and positive for another, and that is the widest of several such stretches. But to count as hyperbolic it has to be larger in size than ε₂ in both, and no such range is 0.05 eV wide. Within that stretch it comes nearest at 4.92 eV, where ε is −0.94 + 6.9i across c and 0.20 + 6.4i along c."]}, "run_times": {"this_property": ["r²SCAN single point with independent-particle optics (8 atoms, 1,200 k-points, 141 bands, k·p interpolation between the k-points, spin-polarised): 3.9 min on 4 vCPUs (AMD EPYC)."]}}